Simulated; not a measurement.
{"formula": "SrBiS2F", "space_group": "P4/nmm", "property": "point defect", "of": {"defect": "F vacancy"}, "method": {"name": "DD-RSH-CAM supercell at one k-point, with the atoms held where r²SCAN+rVV10 left them after a search in PBEsol, and corrected for its size", "program": "VASP 6.6.1, with our DFT code for the band gap and the permittivities, and pydefect 0.10.1 for the correction", "known_error": "Seven anion vacancies' levels were 0.2 eV from measured ones on average."}, "notes": ["Charges from +1 to −1 were calculated, in a supercell of 80 atoms whose images lie 11.4 Å apart. There, at one mean-value k-point, away from Γ, VASP relaxed five defect structures with PBEsol, and then, with r²SCAN+rVV10, the best at each charge that the defect held. A relaxation stops, often at its first step in the second functional, once it is predicted to gain under 4 meV more in the first or 8 meV in the second, and that gain is counted. One that runs out of steps may have up to 50 meV left. The size correction (after Kumagai and Oba) uses a static permittivity taken as 15 to over 200 by axis. In our DFT code's perturbation theory with r²SCAN a polar vibration is imaginary, at 76i cm⁻¹, so the crystal has no static permittivity of its own, and that vibration is taken as real and very soft.", "A shallow level's depth isn't the hybrid's own, since the model takes its mass and permittivity from the study in r²SCAN. In our tests on seven alkali halides, DD-RSH-CAM's gap was within 0.45 eV of the measured one in five, and 0.8 and 1.3 eV too wide in the two fluorides. So this gap may be too wide, and levels may lie nearer one edge or both than is given.", "The remaining notes are on the crystal's structure and ground state.", "The ground state's two gaps alone don't show whether spin–orbit coupling has inverted the bands.", "Without spin–orbit coupling, the gap in r²SCAN+rVV10 of a compound of Pb, Bi or Po can be far wider than the real one, as it is in PbTe and Bi₂Te₃.", "With spin–orbit coupling a gap in r²SCAN+rVV10 is usually too narrow, unless the bands are inverted, so it needn't be nearer the real one than the gap without."], "caution": "Some of these results are doubtful; see the notes after them.", "structure": {"origin_choice": 2, "cell": {"a": 4.03, "c": 13.905}, "sites": [["Sr", "2c", 0.25, 0.25, 0.1031], ["Bi", "2c", 0.25, 0.25, 0.6315], ["S", "2c", 0.25, 0.25, 0.3891], ["S", "2c", 0.25, 0.25, 0.81], ["F", "2a", 0.75, 0.25, 0]], "relaxed_in": "r²SCAN+rVV10", "starting_structure": "a measured one from the Crystallography Open Database"}, "values": {"host_band_gap_eV": 1.17, "stable_charges": [1, 0], "transition_levels": [{"charges": "+1/0", "above_valence_band_eV": 1.17, "below_conduction_band_eV": 0.0, "kind": "shallow donor"}]}, "ground_state": {"method": "r²SCAN+rVV10", "program": "our DFT code", "energy_above_hull_meV_per_atom": 0, "magnetic_order": "none"}, "notes_on_the_results": {"notes": ["By its imaginary polar vibration the perfect crystal would distort at 0 K, and these numbers are for the undistorted form.", "VASP then ran DD-RSH-CAM on two of the defect's structures and on the perfect cell, with the atoms held. Those are the states that were stable in r²SCAN or might become so, and the hybrid hasn't tested any other charge. The valence-band top is the perfect cell's highest level, moved by r²SCAN's step from its k-point to the true top, and the gap of 1.2 eV is DD-RSH-CAM's by our DFT code. These values leave out spin–orbit coupling, which narrows the ground state's gap by 0.51 eV. DD-RSH-CAM's share of exact exchange falls from 100% at short range to 10% at long range, which is the inverse of the crystal's electronic permittivity, and is half way between at 0.4 Å.", "As the Fermi level rises through the gap, the defect's charge goes from +1 to 0. (+1/0) is shallow: no deeper state of its electron was found, and a hydrogen-like model with a calculated band mass of 0.24 free-electron masses binds it by under 0.01 eV. No negative state was found to be stable in the gap.", "Counting from the valence-band top, the study from r²SCAN+rVV10's energies, in HSE06's gap of 1.2 eV, has (+1/0) shallow, under 0.01 eV from the conduction-band bottom by a hydrogen-like model.", "At a charge of +1, its 4 nearest Sr (at first 2.47 Å away) move about 0.25 Å outwards, and its 4 nearest F (at first 2.85 Å away) move about 0.2 Å inwards.", "In DD-RSH-CAM some of the charge is in a band at a charge of 0, so that state is left out.", "These further numbers aren't settled. A state at a charge of 0 isn't counted, since some of the charge is in a band. If it is counted, then by DD-RSH-CAM's own states, at +1 and 0, (+1/0) lies 0.40 eV inside the conduction band. The energy of so spread an electron depends on the cell. At its one k-point, the perfect crystal's lowest empty level lies 0.82 eV above the conduction-band bottom, and the electron gains up to 0.15 eV by exchange with itself."]}, "run_times": {"this_property": ["Our DFT code, r²SCAN DFPT permittivity and Born charges with their ground state (10 atoms, 128 k-points, 2,000-point k-mesh for the density and further k-points of its own for the field's response): 46 s on 16 vCPUs (AMD EPYC).", "Our DFT code, RPA@r²SCAN dielectric matrix at one q-point with its ground state (10 atoms, 4 k-points, 942 empty bands, 150 eV screening cutoff): 17 s on 16 vCPUs (AMD EPYC).", "Our DFT code, DD-RSH-CAM single point (10 atoms, 98 k-points): 39 s on 16 vCPUs (Intel Xeon 6975P-C).", "Our DFT code, DD-RSH-CAM's screened stand-in single point with band energies (10 atoms, 98 k-points, bands at 1 k-point): 84 s on 16 vCPUs (AMD EPYC).", "Our DFT code, r²SCAN single point, 2 runs (10 atoms): 7 s (36 k-points) and 11 s (243 k-points) on 4 vCPUs (AMD EPYC).", "Our DFT code, r²SCAN single point with band energies, 6 runs (10 atoms): from 6 s (36 k-points, bands at 8 k-points) to 10 s (147 k-points, bands at 4 k-points) on 4 vCPUs (AMD EPYC), summing to 48 s.", "Our DFT code, HSE06 single point with band energies (10 atoms, 98 k-points, bands at 1 k-point): 52 s on 16 vCPUs (AMD EPYC).", "Our DFT code, r²SCAN DFPT Γ-point phonons, permittivity and Born charges with their ground state (10 atoms, 128 k-points, 2,000-point k-mesh for the density and further k-points of its own for the field's response): 80 s on 16 vCPUs (AMD EPYC).", "pydefect, finite-size charge corrections, 6 runs: 3 to 4 s each on 4 vCPUs (AMD EPYC), summing to 21 s.", "Its runs, timed or not, include those on the perfect crystal, and the semilocal search for the defect's structures."]}}